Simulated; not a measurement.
{"formula": "Y4Pd5Pt", "space_group": "C2/m", "property": "plasma frequency and Fermi velocity", "method": {"name": "r²SCAN", "program": "The DFT code and BoltzTraP2 26.3.1", "known_error": "In our tests on 28 metals, its plasma frequencies missed the measured ones by 13% in the median and were mostly too high, most of all in the magnets Fe and FeSn, at 1.7 and 2.6 times the measured."}, "notes": ["BoltzTraP2 interpolated the bands from 761 irreducible k-points. The sums over the Fermi surface are at 300 K, without spin–orbit coupling. The plasma frequency is Drude's, unscreened. All electrons are taken to have one mean free path λ, which isn't calculated. Correlations that make electrons heavier are left out."], "values": {"plasma_frequency_eV": 3.51, "rms_fermi_velocity_1e5_m_per_s": 4.61, "resistivity_times_mean_free_path_1e-16_ohm_m2": 19.6, "lowest_plasma_frequency_eV": 3.07, "highest_plasma_frequency_eV": 3.85, "resistivity_times_mean_free_path_along_best_axis_1e-16_ohm_m2": 17.0, "resistivity_times_mean_free_path_along_worst_axis_1e-16_ohm_m2": 25.1}, "structure": {"cell": {"a": 16.404, "b": 4.458, "c": 5.639, "beta": 98.89}, "sites": [["Y", "4i", 0.1704, 0, 0.8243], ["Y", "4i", 0.3932, 0, 0.6948], ["Pd", "2a", 0, 0, 0], ["Pd", "4i", 0.2345, 0, 0.3436], ["Pd", "4i", 0.4362, 0, 0.2155], ["Pt", "2c", 0, 0, 0.5]], "relaxed_in": "r²SCAN", "starting_structure": "a calculated one from the Alexandria database"}, "ground_state": {"method": "r²SCAN", "program": "dft", "energy_above_hull_meV_per_atom": 53, "magnetic_order": "none"}, "notes_on_the_results": {"notes": ["The plasma frequency is 3.85 eV along b, 3.58 at 16° from a and 3.07 at 16° from the normal to the ab plane, with a root mean square of 3.51. On their own k-mesh, these sums have 0.45 states per eV and atom at the Fermi level.", "The resistivity times λ is 17.0 × 10⁻¹⁶ Ω m² along b, 18.4 at 11° from a and 25.1 at 11° from the normal to the ab plane, with a harmonic mean of 19.6."]}, "run_times": {"this_property": ["r²SCAN single point with band energies, 5 runs (10 atoms, 240 k-points): from 9 s (bands at 104 k-points) to 23 s (bands at 320 k-points) on 16 vCPUs (AMD EPYC), summing to 87 s.", "BoltzTraP2, band interpolation and Boltzmann transport, 3 runs (10 atoms, 5 bands): from 4 s (305 irreducible k-points) to 7 s (761 irreducible k-points) on 4 vCPUs (Intel Xeon), summing to 17 s.", "Together these used 24 vCPU-minutes."]}}